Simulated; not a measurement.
{"property": "capture of carriers at a defect's level", "host": "β-Si₃N₄", "formula": "Si3N4", "space_group": "P6_3/m", "defect": "Hg on a site of Si", "symbol": "Hg_Si", "level": "(-3/-4)", "series": ["Capture at the levels of Hg_Si in β-Si₃N₄", "Capture at the (-3/-4) level of Hg_Si in β-Si₃N₄, alone and with a neighbouring defect", "Capture at the (-3/-4) level of defects on a site of Si in β-Si₃N₄", "Capture at the (-3/-4) level of Hg on a cation's site, in several hosts"], "method": "Every value is calculated by DFT, and not measured, in our plane-wave PAW DFT code. Each is under its method's name: the screened hybrid HSE06; DD-r²SCAN, which is r²SCAN with a share of 1/ε∞ = 0.248 of unscreened exact exchange; the middle-range hybrid HISS; or plain r²SCAN, whose gap is too narrow. The cell has 168 sites, on r²SCAN's lattice, with one mean-value k-point and smooth cutoffs centred on 480 eV (HSE06 and HISS) and 510 eV (DD-r²SCAN and r²SCAN). Each charge's start came from a search of many sites, shapes and spins in r²SCAN and HSE06. HSE06 relaxed those starts. To find two states that a downhill path joins, one charge's structure is then given the other charge and relaxed. Each method relaxed both states at those spins, and followed each along the line through the minima, with closed shells kept unpolarised. Lower electronic states were searched for at both minima's structures, and not at the other points. The points take a looser SCF tolerance than the default, which moved a test's energy by under 0.2 meV. Where the carrier leaves its orbital on the defect, the difference of the two curves is extended as a straight line. Levels have Kumagai and Oba's correction (Phys. Rev. B 89, 195205), and count from that method's own band edges. The ions beyond the cell are added, as a second vibration that a point charge displaces, to the relaxation energies, Huang–Rhys factors, light, barriers and cross-sections. Cross-sections follow Alkauskas, Yan and Van de Walle (Phys. Rev. B 90, 075202), on each method's anharmonic curves. All take HSE06's electron–phonon coupling with the bands within 26 meV of the edge, uncorrected for the cell's charge, and a point charge's Sommerfeld factor at HSE06's harmonic mean mass. That analysis is by our own code. There is no spin–orbit coupling, dispersion term, vibrational entropy or narrowing of the gap by vibrations.", "lab_check": {"result": "This kind missed most of the marks that were set before it was compared with measurements. Only its levels passed. The figures are HSE06's, mostly for Si, Ge and GaN, and no gate oxide or silicon nitride was checked.", "levels": "Passed in HSE06 and DD-r²SCAN, and missed in the other two. 55 of 57 were found, and missed by 0.13 eV on average (10% of the gap), and by up to 0.67. DD-r²SCAN's missed by 0.13, HISS's by 0.18 and r²SCAN's by 0.28. Differences within a host missed by 0.14 eV, which is 90% of their mean size, though those over 0.2 eV had the right sign in 93% of pairs. The only three in oxides (Ga₂O₃ and ZnO) were all about 0.4 eV too shallow (34 to 71% of their depth). HSE06's gaps of GaN and AlN are 8% too narrow, and the other hybrids' 5 to 16% too wide. Oxides' gaps may be further off.", "relaxation_energies": "Missed. 20 were too large by 0.17 eV on average (53% of the measured mean), as an offset and not a factor, and the other hybrids' were larger still. In GaN about 0.07 eV of that comes from how the measured ones are defined. Changes within a host were good to 28%, and those over 0.1 eV had the right sign in 96% of pairs. Ten phonon energies were 37% too low, largely as they leave out the ions beyond the cell.", "light": "Missed. All 16 energies were too low, by 0.45 eV on average (17%; DD-r²SCAN's missed by 12% and HISS's by 11%) and by up to 1.3 in ZnO, though changes over 0.2 eV within a host all had the right sign. Ten widths in GaN were within 11% on average, but their order was unreliable.", "cross_sections": "Missed badly. 30 of 44 got a value. The 16 that release under three times their relaxation energy were off by a median factor of 10, and by up to 10⁵. The other 14 were off by a median factor of about 6,000, and by up to 10¹⁰ or more, nearly all too low, as were all 7 at attractive centres.", "barriers": "Missed. The cross-sections' own had a value for only 11, which missed by 0.02 eV on average, or as much as their size. Of the 16 classical barriers on the curves, 8 were under 0.1 eV, and the rest were 0.12 to 2.3 eV. So a high barrier or a small cross-section here doesn't show that the real capture is slow."}, "known_error": "A random sample, of 69 levels of 25 defects, was repeated in HSE06 in a cell about twice as large, at one k-point. In gaps over 2 eV the levels moved by 0.3% of the gap on average, the relaxation energies by 1.5% of their mean and the barriers by 5% of theirs. In narrower gaps those were 1.3%, 7% and 27%, the last mostly in a few cases. Cross-sections typically moved under twofold, but at worst by over 10⁵ (in Ge). By the later, fuller set of those repeats, about one in nine distances between the minima, and one in seven Huang–Rhys factors, moved by 10% or more. Searching 26 crossings in all coordinates changed their barriers by about 20% of their mean, and lowered 5 by over 0.1 eV. In a small cell, VASP's HSE06 repeated 172 sums of the two relaxation energies to 0.3% of their mean in the wider gaps, and to 0.5% in the narrower. In one more it ended in another electronic state, and was 55% higher. A barrier that rests on an extended curve is rough. Searching 47 defects again, with three times the random moves, found a state that was over 0.1 eV lower at 5 of their 154 stable charges (3%), all in oxides.", "definitions": "Q is the mass-weighted distance along the straight line from the higher charge's minimum (x = 0) to the lower's (x = 1). A charge's relaxation energy is its energy at the other's structure above its own minimum. Its phonon energy is from the cell's curvature along Q about that minimum, and its Huang–Rhys factor counts the phonons in its relaxation. A barrier on the curves is the least classical energy at which the two states meet, with the carrier at its band's edge. Tunnelling or a crossing off the line can make a real activation energy far lower, and a repulsive centre's field adds to it. Marcus's is (released − λ)²/4λ, for the mean relaxation energy λ, where the two are within twofold. A capture is inverted if it releases more than the final charge's relaxation energy. Light's energies are vertical ones, between the level and that band's edge. They're given where they lie in the gap and both charges keep the carrier on the defect, and don't show that it glows. A width is at half height, for a Gaussian. It takes one vibration along the line for all those in the cell, and so is narrower than they would give wherever soft and stiff ones both take part. A cross-section is for direct capture by many phonons alone, into one final structure, and is the coefficient over √(3kT/m), with the density-of-states mass. It leaves out capture through excited or hydrogen-like states, other vibrations, Auger capture and light, so a real one can be far larger. The carrier is taken to be in its band, though many oxides trap holes by themselves. A host's atom between the sites, with an empty site beside it, has sometimes just swung aside by about 1 Å, with its bonds whole. A small v is a vacancy.", "notes_with_values_in_HSE06_unless_they_name_another_method": ["Some of these results are doubtful; see the notes after them."], "band_gap_eV": {"HSE06": 5.77, "DD-r²SCAN": 6.95, "HISS": 6.62, "r²SCAN": 4.99}, "level_above_valence_band_eV": {"HSE06": 4.84, "DD-r²SCAN": 5.52, "HISS": 5.55, "r²SCAN": 4.13}, "distance_between_the_minima_u½Å": {"HSE06": 4.28, "DD-r²SCAN": 4.45, "HISS": 4.72, "r²SCAN": 3.95}, "longest_move_of_an_atom_Å": {"HSE06": 0.28, "DD-r²SCAN": 0.29, "HISS": 0.31, "r²SCAN": 0.26}, "part_of_each_relaxation_energy_from_ions_beyond_the_cell_eV": 0.21, "states": [{"charge": -3, "net_spin_μB": 1, "structure_in_HSE06": "One Hg lies between the sites, with 4 N at 2.21 to 2.61 Å. A 4-fold site of Si is empty, 1.94 Å from the Hg.", "relaxation_energy_eV": {"HSE06": 0.96, "DD-r²SCAN": 1.01, "HISS": 1.04, "r²SCAN": 0.91}, "phonon_energy_meV": {"HSE06": 19, "DD-r²SCAN": 19, "HISS": 18, "r²SCAN": 20}, "Huang_Rhys_factor": {"HSE06": 41.0, "DD-r²SCAN": 44.0, "HISS": 48.0, "r²SCAN": 37.0}}, {"charge": -4, "net_spin_μB": 0, "structure_in_HSE06": "One Hg lies between the sites, with 6 N at 2.38 to 3.01 Å and 6 Si at 2.80 to 2.96 Å. A 4-fold site of Si is empty, 2.24 Å from the Hg. Only an atom's twelve nearest neighbours are counted, and others may be as near as the last.", "relaxation_energy_eV": {"HSE06": 0.99, "DD-r²SCAN": 1.04, "HISS": 1.07, "r²SCAN": 0.94}, "phonon_energy_meV": {"HSE06": 19, "DD-r²SCAN": 19, "HISS": 18, "r²SCAN": 20}, "Huang_Rhys_factor": {"HSE06": 42.0, "DD-r²SCAN": 45.0, "HISS": 49.0, "r²SCAN": 38.0}}], "electron_capture": {"reaction": "Hg_Si(-3) + e⁻ → Hg_Si(-4)", "centre": "repulsive", "energy_released_eV": {"HSE06": 0.92, "DD-r²SCAN": 1.44, "HISS": 1.07, "r²SCAN": 0.86}, "barrier_on_the_curves_eV": {"HSE06": 0.0, "DD-r²SCAN": 0.04, "HISS": 0.0, "r²SCAN": 0.0}, "Marcus's_barrier_eV": {"HSE06": 0.0, "DD-r²SCAN": 0.04, "HISS": 0.0, "r²SCAN": 0.0}, "emitted_light_eV": {"DD-r²SCAN": 0.4}, "absorbed_light_that_frees_the_carrier_eV": {"HSE06": 1.89, "DD-r²SCAN": 2.45, "HISS": 2.11, "r²SCAN": 1.76}, "doubts_on_the_cross_section": "The coupling along the line is very weak, as it is where symmetry forbids it, so other vibrations, or a band just past the edge, may carry the capture. A point charge overstates the repulsion of so heavy or weakly screened a carrier.", "direct_multiphonon_cross_section_at_300_K_cm²": {"HSE06": 4.3e-24, "DD-r²SCAN": 1.8e-24, "HISS": 5.3e-24, "r²SCAN": 3.6e-24}, "its_range_among_the_hybrids_in_decades": 0.5, "in_HSE06": {"coupling_eV_per_u½Å": 0.0011, "coupling_taken_at": "Hg_Si(-4)", "Sommerfeld_factor_at_300_K": 1.1e-07, "coefficient_at_300_K_cm³_per_s": 5.9e-17, "cross_section_cm²": {"150 K": "under 1e-24", "450 K": 3.5e-23}, "its_activation_energy_near_300_K_eV": 0.15}}, "hole_capture": {"reaction": "Hg_Si(-4) + h⁺ → Hg_Si(-3)", "centre": "attractive", "energy_released_eV": {"HSE06": 4.84, "DD-r²SCAN": 5.52, "HISS": 5.55, "r²SCAN": 4.13}, "barrier_rests_on_an_extended_curve_in": "HSE06, DD-r²SCAN and r²SCAN", "barrier_on_the_curves_eV": {"HSE06": "over 2.5", "DD-r²SCAN": "over 2.5", "HISS": "over 2.5", "r²SCAN": "over 2.5"}, "Marcus's_barrier_eV": {"HSE06": "over 2.5", "DD-r²SCAN": "over 2.5", "HISS": "over 2.5", "r²SCAN": "over 2.5"}, "emitted_light_eV": {"HSE06": 3.88, "DD-r²SCAN": 4.51, "HISS": 4.52, "r²SCAN": 3.23}, "its_width_at_0_K_eV": {"HSE06": 0.47, "DD-r²SCAN": 0.47, "HISS": 0.47, "r²SCAN": 0.47}, "absorbed_light_that_frees_the_carrier_eV": {"DD-r²SCAN": 6.55}, "doubts_on_the_cross_section": "In HSE06 the capture releases over three times its relaxation energy, where one vibration gives far too little, and other routes usually take over. The coupling along the line is very weak, as it is where symmetry forbids it, so other vibrations, or a band just past the edge, may carry the capture. An attractive centre often captures much faster through its hydrogen-like states.", "direct_multiphonon_cross_section_at_300_K_cm²": {"HSE06": "under 1e-24", "DD-r²SCAN": "under 1e-24", "HISS": "under 1e-24", "r²SCAN": "under 1e-24"}, "in_HSE06": {"coupling_eV_per_u½Å": 0.0018, "coupling_taken_at": "Hg_Si(-3)", "Sommerfeld_factor_at_300_K": 82.0}}, "agreement_between_methods": {"the_level_lies": {"in the gap's upper half": "HSE06, DD-r²SCAN, HISS and r²SCAN"}, "the_lower_barrier_on_the_curves_is": {"the electron's": "HSE06, DD-r²SCAN, HISS and r²SCAN"}, "the_electron's_capture_is": {"not inverted": "HSE06, HISS and r²SCAN", "inverted": "DD-r²SCAN"}, "the_hole's_capture_is": {"inverted": "HSE06, DD-r²SCAN, HISS and r²SCAN"}, "range_of_λ_among_the_hybrids_as_percent_of_its_mean": 8}, "atoms_in_HSE06": {"orbital_that_takes_the_carrier": "By Löwdin's projections at x = 0.5 and one k-point, which can make like atoms differ, it has 51% on Hg1 (mostly s), 13% on N4 (mostly p) and 6% on N5 (mostly p), and 2% on the half of the atoms that is furthest from the defect.", "bonds_and_near_distances_that_change_most_Å_from_-3_to_-4": ["Hg1–N2 2.412 → 2.654", "N3–Hg1 2.413 → 2.655", "N4–Hg1 2.210 → 2.375", "N6–Si1 1.732 → 1.783", "Si3–N8 1.731 → 1.750", "Si2–N7 1.735 → 1.750"], "columns": "atom | place at x = 0, in Å from the defect's middle | move to x = 1, in Å | moments at x = 0 and 1, in μB | Bader charges likewise", "nearest_atoms": ["Hg1 | 0.81 0.54 0.00 | 0.24 0.15 0.00 | 0.42 0.00 | 0.38 -0.07", "N1 | -2.51 -1.26 0.00 | -0.03 -0.01 0.00 | 0.00 0.00 | -2.30 -2.30", "N2 | 0.15 -1.12 1.61 | -0.04 -0.07 0.00 | 0.03 0.00 | -2.24 -2.28", "N3 | 0.15 -1.12 -1.62 | -0.04 -0.07 0.00 | 0.03 0.00 | -2.24 -2.28", "N4 | -1.23 1.40 0.00 | -0.01 -0.05 0.00 | 0.12 0.00 | -2.14 -2.23", "N5 | 2.54 -1.40 0.00 | 0.03 -0.12 0.00 | 0.07 0.00 | -2.35 -2.38", "Si1 | 3.81 -0.21 0.00 | -0.11 0.03 0.00 | 0.03 0.00 | 3.17 3.12", "Si2 | 1.16 3.64 0.00 | 0.00 -0.04 0.00 | 0.02 0.00 | 3.17 3.16", "N6 | 5.22 -1.22 0.00 | -0.05 0.02 0.00 | 0.00 0.00 | -2.40 -2.38", "N7 | 1.40 5.36 0.00 | -0.02 -0.02 0.00 | 0.00 0.00 | -2.40 -2.40", "N8 | 6.58 -3.62 0.00 | -0.03 0.01 0.00 | 0.00 0.00 | -2.40 -2.40", "Si3 | 4.99 -2.93 0.00 | -0.04 0.02 0.00 | 0.00 0.00 | 3.19 3.18"]}, "curves_in_HSE06": {"columns": "x | Q in u½Å | the cell's energy in eV above its own minimum, of Hg_Si(-3) | of Hg_Si(-4). Brackets mark a point that the curve leaves out, as one charge's electrons are changing their state there or before it, and a dash one that wasn't obtained.", "points": ["-1.79 | -7.65 | 2.577 | (5.151)", "-1.31 | -5.61 | 1.397 | (3.816)", "-0.86 | -3.70 | 0.604 | 2.598", "-0.42 | -1.82 | 0.144 | 1.561", "0.00 | 0.00 | 0.000 | 0.784", "0.25 | 1.07 | 0.049 | 0.446", "0.50 | 2.14 | 0.193 | 0.200", "0.75 | 3.21 | 0.430 | 0.050", "1.00 | 4.28 | 0.756 | 0.000", "1.42 | 6.07 | 1.494 | 0.144", "1.85 | 7.92 | 2.507 | 0.606", "2.28 | 9.77 | 3.769 | 1.408", "2.73 | 11.68 | (5.108) | 2.611"]}, "host_crystal": {"primitive_cell_Å": ["0.0000 0.0000 -2.9061", "3.8027 -6.5865 0.0000", "-7.6055 0.0000 0.0000"], "supercell_matrix": [[0, 2, 1], [0, 1, -1], [-4, -1, 0]], "nearest_image_Å": 13.2, "means_over_directions_in_r²SCAN": {"optical_permittivity": 4.02, "static_permittivity": 7.75, "mean_longitudinal_optical_phonon_meV": 130}, "masses_of_one_band_and_valley_in_HSE06": {"electron": {"density_of_states": 0.71, "harmonic_mean": 0.47}, "hole": {"density_of_states": 1.0, "harmonic_mean": 0.96}}}, "notes_on_the_results": {"notes_with_values_in_HSE06_unless_they_name_another_method": ["In Hg_Si(-3), Hg has left its site.", "Hg_Si(-3) is never the lowest charge (a negative U), by at least 0.46 eV: -2 and -4 are equal at 5.30 eV from the valence band's edge.", "In Hg_Si(-4), Hg has left its site.", "In HSE06, DD-r²SCAN, HISS and r²SCAN the charge correction of Hg_Si(-4) is large or fits poorly, so the level is less sure."]}, "run_times": ["HSE06 relaxation and search for lower electronic states in our DFT code, 3 runs (168 atoms): 20 to 27 s each on one H200.", "HSE06 in our DFT code: both charges' relaxations, the points of both curves, and the searches for lower electronic states (168 atoms): 144 s on one H200.", "HSE06 relaxation of the perfect supercell, and band edges in the primitive cell, in our DFT code (168 atoms): 27 s on one H200.", "HSE06 electron–phonon couplings with the band edges in our DFT code (168 atoms): 81 s on one H200.", "DD-r²SCAN in our DFT code: both charges' relaxations, the points of both curves, and the searches for lower electronic states (168 atoms): 151 s on one H200.", "DD-r²SCAN relaxation of the perfect supercell, and band edges in the primitive cell, in our DFT code (168 atoms): 17 s on one H200.", "HISS in our DFT code: both charges' relaxations, the points of both curves, and the searches for lower electronic states (168 atoms): 165 s on one H200.", "HISS relaxation of the perfect supercell, and band edges in the primitive cell, in our DFT code (168 atoms): 37 s on one H200.", "r²SCAN in our DFT code: both charges' relaxations, the points of both curves, and the searches for lower electronic states (168 atoms): 354 s on 32 vCPUs (AMD EPYC).", "r²SCAN relaxation of the perfect supercell, and band edges in the primitive cell, in our DFT code (168 atoms): 12 s on 32 vCPUs (AMD EPYC)."]}